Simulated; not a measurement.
{"material": "amorphous SiO₂/largely crystalline HfO₂ with an oxide layer of 50% Dy and 50% Li", "family": "dipole layers between amorphous silica and largely crystalline hafnia", "design": {"dopant": "Li", "codopant": "Dy", "share": 50}, "added_cations_1e14_per_cm2": {"Dy": 3.63, "Li": 3.63}, "method": "Learned potentials made this structure. NEP89 quenched the two films, and PET-MAD relaxed them, and then, with every mass set to 25 u, melted the middle of the stack at 5000 K, held it at 3200 K for 4.5 ps, cooled it to 1400 K in 9 ps and then to 100 K, and relaxed it. r²SCAN in our DFT code at 500 eV (PAW, Γ point, dipole correction) then relaxed it for up to 12 steps, towards 0.12 eV/Å. Atoms tagged 0 stayed where the potentials put them, and those tagged 2 moved as one body. The undoped stacks' and crystalline oxides' values were calculated beforehand in our DFT code, with the same PAW files. A threshold shift is the vacuum step of a blank, which is the same stack with a layer of HfO₂, less this stack's. The learned potential is poor for open 4f shells, so it melted Y in place of Dy, and only the DFT relaxation tells the two apart. There Dy is trivalent, with its 4f electrons held in the core, so their levels are left out of the gap.", "check_against_measurements": "This method missed its check: for six elements, differences between mean shifts were 0.32 V off, where 0.25 was allowed and predicting no change gives 0.44. That supports a large change's direction, and not its size. The other quantities are unchecked. Measured with Dy alone, in other stacks: about −0.25 V from a 1 nm cap, of which an unknown share reached the interface (Van Elshocht et al., Journal of Vacuum Science and Technology B 27, 209, 2009). No measured shift was compared for Li.", "limits": "There is no silicon channel, gate metal or fixed charge, and the layer was put at the interface by hand. The potentials have no explicit long-range electrostatics. PET-MAD's energies favour large dipoles more than r²SCAN's do, so it probably exaggerates differences between layers. The slab's free faces can set its gap. The melt's height is fixed by an assumed volume for each oxide, which the added thickness mostly repeats.", "note": "This is one small glass. Its step scatters from glass to glass by 0.6 to 1.2 V, depending on the layer, so only the mean of many is a prediction. A state's shares are as our DFT code divides it among the atoms, and another division would give other shares.", "caution": "Some of these results are doubtful; see the notes after them.", "zero_of_the_shifts": "The blank only adds HfO₂ to HfO₂, which should shift nothing, yet its vacuum step lies 0.26 ± 0.05 V from that of the stack with no layer, for an unknown cause. So the zero of these shifts is unsure by about that much, and those from the blank were mostly more negative than the measured ones.", "threshold_shift_of_all_cells_V": {"mean": -0.614, "standard_error": 0.071, "cells": 128, "mean_from_the_stack_with_no_layer": -0.349}, "r2SCAN": {"vacuum_step_hafnia_less_silica_eV": -1.569, "slab_gap_eV": 3.141, "highest_filled_state_shares": {"O": 0.94, "Si": 0.04, "Hf": 0.0, "Li": 0.02, "Dy": 0.0}, "lowest_empty_state_shares": {"O": 0.4, "Si": 0.0, "Hf": 0.6, "Li": 0.0, "Dy": 0.0}, "threshold_shift_V": 0.076, "largest_force_left_eV_per_angstrom": 0.507, "dopants": {"Dy": {"effective_coordination_number": 4.87, "oxygen_bond_angstrom": 2.257, "share_of_its_oxygens_on_Si": 0.55, "share_of_its_oxygens_on_Hf": 0.65}, "Li": {"effective_coordination_number": 2.38, "oxygen_bond_angstrom": 1.911, "share_of_its_oxygens_on_Si": 0.78, "share_of_its_oxygens_on_Hf": 0.22}}, "Si_O_Si_bridges": 40, "oxygens_on_one_Si": 16, "O_O_bonds": 0}, "HSE06_on_that_structure": {"vacuum_step_hafnia_less_silica_eV": -1.717, "slab_gap_eV": 4.203}, "structure_from_the_learned_potentials": {"cell_angstrom": [10.5, 10.5, 28.0], "elements": "O Si Si O O Si Si O O Si O O Si O O O O O Si O O O O O O O O O Si O O Si O O O Si Si O O O Si O O O Si O O Si O O Si Si Si O Si O O O O Si O O Si Si Si O Si Si O O O O Hf Hf O Hf Hf O O O Hf Hf O O O O O O O O O O Hf O O O Hf Hf Hf O O O O O O Hf O Hf O O O O O O O O O Hf Hf Hf O O O Hf O O O Hf O O Hf Hf Hf O O Hf O O Hf O O Hf O Hf Li Li Li Dy O O O O Dy Li O O O Dy Dy O", "tags": "1000101111101001001100001010101011101111000010000101110001101010001001101211121122121222121222211212211122211212112222212111111212112122221111221111111111111111", "positions_angstrom": [[10.287, 0.054, 9.87], [2.773, 7.508, 5.962], [5.548, 6.995, 6.766], [3.584, 1.217, 7.707], [2.88, 1.615, 10.388], [3.217, 6.475, 8.473], [0.57, 7.698, 11.332], [5.19, 2.115, 14.494], [4.316, 9.999, 9.449], [4.168, 8.641, 10.359], [8.394, 2.474, 9.101], [2.497, 7.604, 7.562], [6.175, 0.882, 14.212], [8.548, 8.969, 5.804], [0.393, 4.509, 6.541], [0.303, 9.115, 12.111], [6.854, 7.806, 7.278], [10.115, 5.268, 8.904], [3.933, 1.122, 9.31], [2.512, 8.801, 14.226], [9.142, 8.653, 8.375], [6.147, 5.694, 6.005], [2.276, 0.732, 5.575], [8.913, 0.657, 7.342], [1.859, 7.121, 12.158], [10.33, 0.14, 5.197], [0.501, 1.224, 12.142], [8.212, 4.478, 7.248], [10.188, 0.006, 11.523], [4.796, 1.503, 5.425], [9.318, 4.077, 11.184], [2.027, 4.667, 6.495], [3.268, 7.308, 9.896], [8.63, 10.396, 11.936], [5.226, 2.146, 9.653], [0.05, 9.358, 8.795], [5.401, 3.761, 9.432], [3.309, 9.219, 11.671], [5.624, 8.027, 10.655], [9.92, 4.747, 13.624], [6.69, 4.342, 6.705], [7.545, 0.778, 5.081], [4.416, 7.71, 5.81], [2.776, 3.269, 6.085], [7.312, 0.672, 11.448], [5.593, 3.934, 7.848], [2.401, 5.958, 5.527], [9.656, 5.201, 7.356], [9.346, 6.672, 6.746], [7.55, 2.259, 11.539], [8.824, 0.057, 5.81], [2.985, 8.083, 12.836], [9.152, 5.354, 12.302], [0.711, 8.182, 9.767], [1.202, 10.078, 5.902], [2.55, 5.073, 7.983], [4.798, 6.534, 8.127], [9.933, 6.594, 11.576], [4.329, 4.642, 10.205], [6.364, 1.635, 5.838], [6.815, 4.309, 10.136], [6.475, 1.238, 7.42], [8.076, 3.332, 10.453], [3.366, 1.736, 6.192], [7.773, 1.135, 8.404], [0.888, 9.844, 7.493], [2.704, 6.19, 16.717], [8.456, 7.984, 7.07], [6.737, 3.186, 5.593], [4.396, 7.379, 13.167], [7.272, 0.241, 9.772], [1.851, 8.677, 5.309], [4.418, 3.246, 18.671], [4.597, 2.165, 22.493], [2.012, 7.686, 16.769], [8.256, 3.434, 18.68], [1.225, 8.325, 18.755], [2.846, 1.017, 22.917], [4.201, 6.474, 17.464], [2.533, 10.021, 19.323], [2.843, 10.082, 21.39], [6.349, 10.081, 21.388], [2.921, 4.58, 19.323], [4.596, 3.418, 20.911], [4.849, 4.007, 16.826], [6.348, 8.708, 22.858], [9.846, 8.707, 22.869], [8.107, 8.67, 20.906], [5.757, 10.153, 15.229], [2.844, 6.269, 22.918], [4.684, 9.15, 17.303], [4.596, 0.693, 21.102], [9.844, 4.827, 21.394], [8.096, 5.946, 21.098], [6.347, 1.016, 22.916], [9.898, 7.482, 18.429], [8.306, 8.607, 18.735], [4.596, 7.416, 22.49], [4.042, 3.801, 14.695], [1.088, 8.67, 20.906], [8.098, 3.42, 20.909], [6.389, 9.718, 19.238], [6.591, 7.174, 18.538], [7.582, 1.867, 17.592], [1.095, 0.697, 21.101], [2.843, 4.829, 21.396], [4.595, 5.943, 21.103], [1.121, 3.917, 18.722], [8.107, 4.803, 17.162], [6.348, 3.458, 22.864], [4.948, 1.45, 18.276], [8.098, 0.696, 21.098], [0.935, 9.92, 17.264], [8.089, 9.831, 17.143], [1.095, 3.418, 20.914], [2.842, 8.709, 22.858], [6.346, 6.268, 22.917], [8.098, 2.163, 22.492], [6.346, 4.83, 21.393], [6.211, 5.592, 17.223], [4.597, 8.668, 20.906], [10.175, 7.472, 15.25], [4.552, 4.405, 12.949], [6.1, 0.148, 17.43], [10.426, 0.297, 15.004], [9.829, 2.951, 15.799], [9.954, 9.965, 19.34], [8.098, 7.416, 22.489], [2.818, 7.372, 19.316], [9.842, 3.455, 22.868], [8.969, 1.177, 16.157], [1.077, 0.785, 18.712], [1.093, 7.416, 22.491], [10.168, 2.276, 18.49], [9.843, 6.264, 22.919], [9.846, 10.078, 21.392], [9.846, 1.012, 22.919], [1.094, 5.944, 21.103], [4.672, 8.016, 18.9], [9.824, 4.669, 19.296], [7.708, 1.247, 14.674], [0.831, 8.984, 15.411], [2.846, 3.458, 22.869], [1.095, 2.163, 22.496], [3.729, 3.298, 11.486], [6.856, 8.794, 9.513], [2.343, 0.532, 11.705], [0.355, 2.513, 13.916], [6.304, 4.25, 19.119], [7.616, 5.708, 12.491], [2.325, 2.998, 14.335], [6.315, 6.602, 15.596], [9.814, 5.404, 15.781], [0.409, 4.227, 9.985], [6.181, 0.385, 12.59], [2.344, 2.315, 18.325], [1.418, 5.177, 17.113], [4.785, 8.032, 15.302], [5.575, 5.927, 11.795], [3.24, 5.748, 15.267]]}, "structure_after_r2SCAN": {"cell_angstrom": [10.5, 10.5, 28.0], "elements": "O Si Si O O Si Si O O Si O O Si O O O O O Si O O O O O O O O O Si O O Si O O O Si Si O O O Si O O O Si O O Si O O Si Si Si O Si O O O O Si O O Si Si Si O Si Si O O O O Hf Hf O Hf Hf O O O Hf Hf O O O O O O O O O O Hf O O O Hf Hf Hf O O O O O O Hf O Hf O O O O O O O O O Hf Hf Hf O O O Hf O O O Hf O O Hf Hf Hf O O Hf O O Hf O O Hf O Hf Li Li Li Dy O O O O Dy Li O O O Dy Dy O", "tags": "1000101111101001001100001010101011101111000010000101110001101010001001101211121122121222121222211212211122211212112222212111111212112122221111221111111111111111", "positions_angstrom": [[10.268, 0.04, 9.858], [2.773, 7.508, 5.962], [5.548, 6.995, 6.766], [3.584, 1.217, 7.707], [2.796, 1.614, 10.369], [3.217, 6.475, 8.473], [0.436, 7.658, 11.291], [5.119, 1.926, 14.353], [4.253, 9.977, 9.432], [4.151, 8.625, 10.345], [8.376, 2.47, 9.092], [2.497, 7.604, 7.562], [6.163, 0.769, 14.004], [8.548, 8.969, 5.804], [0.393, 4.509, 6.541], [0.271, 9.084, 12.15], [6.854, 7.806, 7.278], [10.115, 5.268, 8.904], [3.86, 1.085, 9.317], [2.407, 8.599, 14.091], [9.142, 8.653, 8.375], [6.147, 5.694, 6.005], [2.276, 0.732, 5.575], [8.913, 0.657, 7.342], [1.705, 6.993, 12.045], [10.33, 0.14, 5.197], [0.241, 1.272, 12.07], [8.212, 4.478, 7.248], [10.099, -0.048, 11.495], [4.796, 1.503, 5.425], [9.228, 4.088, 11.149], [2.027, 4.667, 6.495], [3.26, 7.277, 9.9], [8.541, 10.171, 11.818], [5.17, 2.089, 9.651], [0.05, 9.358, 8.795], [5.339, 3.689, 9.402], [3.258, 9.141, 11.643], [5.613, 8.017, 10.617], [9.756, 4.698, 13.586], [6.69, 4.342, 6.705], [7.545, 0.778, 5.081], [4.416, 7.71, 5.81], [2.776, 3.269, 6.085], [7.287, 0.551, 11.338], [5.593, 3.934, 7.848], [2.401, 5.958, 5.527], [9.656, 5.201, 7.356], [9.346, 6.672, 6.746], [7.614, 2.121, 11.515], [8.824, 0.057, 5.81], [2.861, 7.934, 12.678], [9.013, 5.342, 12.269], [0.668, 8.169, 9.763], [1.202, 10.078, 5.902], [2.55, 5.073, 7.983], [4.798, 6.534, 8.127], [9.743, 6.627, 11.553], [4.24, 4.615, 10.071], [6.364, 1.635, 5.838], [6.724, 4.203, 10.175], [6.475, 1.238, 7.42], [8.021, 3.27, 10.464], [3.366, 1.736, 6.192], [7.773, 1.135, 8.404], [0.888, 9.844, 7.493], [2.193, 5.878, 16.084], [8.456, 7.984, 7.07], [6.737, 3.186, 5.593], [4.221, 7.127, 12.974], [7.246, 0.19, 9.685], [1.851, 8.677, 5.309], [3.929, 2.904, 18.206], [4.102, 1.52, 21.987], [1.273, 7.259, 16.16], [7.728, 3.048, 18.196], [0.588, 7.766, 18.184], [2.351, 0.372, 22.411], [3.725, 6.367, 16.656], [2.163, 9.339, 18.787], [2.349, 9.437, 20.884], [5.854, 9.436, 20.882], [2.283, 3.958, 18.763], [4.102, 2.773, 20.405], [4.379, 3.773, 16.41], [5.854, 8.063, 22.352], [9.352, 8.062, 22.363], [7.613, 8.025, 20.4], [5.696, 9.98, 14.926], [2.35, 5.624, 22.412], [4.247, 8.984, 16.811], [4.102, 0.048, 20.596], [9.349, 4.182, 20.888], [7.601, 5.301, 20.592], [5.853, 0.371, 22.41], [9.258, 6.914, 17.719], [7.724, 8.169, 18.267], [4.101, 6.77, 21.984], [3.763, 3.465, 14.296], [0.594, 8.024, 20.4], [7.604, 2.775, 20.403], [5.966, 9.336, 18.773], [5.946, 6.836, 18.139], [7.11, 1.555, 17.072], [0.601, 0.052, 20.595], [2.348, 4.184, 20.89], [4.1, 5.298, 20.597], [0.515, 3.289, 17.823], [7.62, 4.478, 16.76], [5.853, 2.812, 22.358], [4.484, 1.114, 17.921], [7.604, 0.051, 20.592], [0.341, 9.538, 16.819], [7.738, 9.537, 16.803], [0.6, 2.773, 20.408], [2.347, 8.064, 22.352], [5.851, 5.623, 22.41], [7.604, 1.518, 21.985], [5.851, 4.185, 20.887], [5.77, 5.303, 16.799], [4.103, 8.023, 20.4], [9.6, 7.586, 14.664], [4.483, 4.18, 12.689], [5.726, -0.075, 17.055], [10.251, 0.27, 14.672], [9.897, 2.644, 16.022], [9.496, 9.217, 18.872], [7.603, 6.77, 21.983], [2.221, 6.784, 18.61], [9.347, 2.81, 22.362], [8.864, 0.766, 16.08], [0.689, 0.258, 18.376], [0.598, 6.771, 21.984], [9.57, 1.45, 18.127], [9.348, 5.619, 22.412], [9.352, 9.432, 20.885], [9.351, 0.367, 22.413], [0.599, 5.299, 20.596], [3.945, 7.739, 18.314], [9.409, 4.052, 18.773], [7.698, 1.102, 14.472], [0.495, 8.863, 14.848], [2.351, 2.813, 22.363], [0.601, 1.518, 21.99], [3.514, 3.288, 11.257], [6.86, 8.709, 9.453], [2.232, 1.039, 12.059], [0.123, 2.485, 13.872], [5.815, 3.844, 18.678], [7.474, 5.658, 12.444], [2.211, 2.431, 13.682], [6.226, 6.449, 15.315], [9.332, 5.711, 15.632], [0.292, 4.098, 9.954], [6.096, 0.284, 12.398], [1.821, 1.698, 17.724], [0.937, 4.877, 16.604], [4.776, 7.956, 14.94], [5.478, 5.823, 11.644], [2.62, 5.193, 14.698]]}, "notes_on_the_results": {"known_limit": "Where our DFT code holds a lanthanide's 4f shell in the core, it uses pslibrary's PAW files with an added f projector. That projector was set by agreement with VASP, so a repeat in VASP isn't wholly independent. "}, "run_times": ["melt and quench of 2 cells with the learned potential PET-MAD, 64 runs (160 atoms): 2,082 to 7,195 s each on 4 vCPUs (AMD EPYC, Intel Xeon).", "r²SCAN relaxation in our DFT code, 128 runs (160 atoms): 103 to 866 s each on 16 vCPUs (AMD EPYC, Intel Xeon).", "HSE06 single point in our DFT code, 4 runs (160 atoms): 633 to 886 s each on 16 vCPUs (AMD EPYC, Intel Xeon)."]}